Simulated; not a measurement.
{"formula": "ZnGaAl3", "space_group": "P2_1/m", "property": "orbital make-up of the electronic states", "method": {"name": "r²SCAN, with Löwdin's projections of the states", "program": "our DFT code", "known_error": "In our tests on 61 crystals, our DFT code and VASP agreed within 0.05 eV on a centre and 1 point on a share nine times in ten, but another choice of orbitals often changes a share by 10 to 60% of itself, and typically moves a centre by 0.1 eV, or by 0.3 for an early metal's d and 0.7 for a metal's p."}, "notes": ["Our DFT code projects the states on free atoms' orbitals, made orthogonal by Löwdin's method, and our own script averages over energy, so counts and shares are approximate.", "A shell's centre is the mean energy of the middle 80% of its filled states, over all its element's atoms, and its marks are the means around their 10% and 90% points. Its count includes its share of the bonds, so a formally empty shell has one too.", "In our tests against measurement (in arXiv:1505.05245 and arXiv:2007.11150), r²SCAN put the d states of Zn and Cd 1.6 to 3.2 eV too high.", "Energies are from the Fermi level, and states are counted down to −17 eV. A shell may have gaps between its marks, so its centre is a mean and needn't be a level. Weight in a distant band can pull a mark far out, and the centre too.", "Densities of states are of both spins, and are converged to about 5%, except beside narrow peaks and in dips. Those at the Fermi level are averaged over about 0.1 eV, so beside a steep edge they take in its tail.", "The rest of the states lies in shells that aren't named, such as most elements' outer s, or in no orbital, as between the atoms. Most metals' empty p shells aren't projected on, so their neighbours' counts and shares take in part of that weight."], "values": {"filled_shells": {"Zn 3d": {"electrons_per_atom": 9.9, "centre_eV": -7.97, "lower_mark_eV": -8.3, "upper_mark_eV": -7.5}, "Ga 4s": {"electrons_per_atom": 1.2, "centre_eV": -5.78, "lower_mark_eV": -10.2, "upper_mark_eV": -1.2}, "Ga 4p": {"electrons_per_atom": 2.2, "centre_eV": -4.18, "lower_mark_eV": -8.7, "upper_mark_eV": -0.7}, "Al 3p": {"electrons_per_atom": 2.2, "centre_eV": -4.59, "lower_mark_eV": -9.2, "upper_mark_eV": -0.8}}, "states_at_the_fermi_level_per_eV_per_atom": 0.37, "mean_states_per_eV_per_atom_in_ranges_from_the_fermi_level": {"−1.5 to 0 eV": 0.35, "−0.3 to 0 eV": 0.36, "0 to 0.3 eV": 0.39, "0 to 1.5 eV": 0.39}, "shares_at_the_fermi_level_percent": {"Al 3p": 43, "Ga 4p": 17, "Ga 4s": 6, "Zn 3d": 1, "the rest": 34}, "states_at_the_fermi_level_per_eV_per_atom_of_its_element": {"Zn 3d": 0.015, "Ga 4s": 0.11, "Ga 4p": 0.31, "Al 3p": 0.27}}, "structure": {"cell": {"a": 4.797, "b": 5.675, "c": 6.467, "beta": 111.45}, "sites": [["Zn", "2e", 0.0026, 0.25, 0.0035], ["Ga", "2e", 0.3888, 0.25, 0.7738], ["Al", "2e", 0.6162, 0.25, 0.2334], ["Al", "4f", 0.1867, -0.0003, 0.3737]], "relaxed_in": "r²SCAN", "starting_structure": "a calculated one from the Alexandria database"}, "ground_state": {"method": "r²SCAN", "program": "our DFT code", "energy_above_hull_meV_per_atom": 94, "magnetic_order": "none"}, "notes_on_the_results": {"notes": ["Within 1.5 eV of the Fermi level the density of states, per eV and atom and averaged over about 0.1 eV, is highest (0.40) at +1.10 eV. Within 1.5 eV of the Fermi level it is lowest (0.30) at the lower end of that range.", "The remaining notes are on the crystal's structure and ground state.", "The crystal's structure is within 0.1 Å of space group Cmcm."]}, "run_times": {"this_property": ["Our DFT code, r²SCAN single point with density of states (10 atoms, 288 k-points, 1,980-point k-mesh for the density of states): 26 s on 16 vCPUs (AMD EPYC)."]}}